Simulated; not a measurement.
{"formula": "NaBaNpCl6", "space_group": "P-31c", "property": "refractive index and optical absorption", "method": {"name": "r²SCAN+rVV10 by independent particles, moved to HSE06's gap, without excitons, local fields, phonons or spin–orbit coupling", "program": "dft", "known_error": "We have no test on magnets, and in our tests on 54 other crystals with direct gaps over 1.2 eV, it missed the refractive index measured below the gap by 3% on average."}, "notes": ["Spin–orbit coupling, which is left out, splits a partly filled f shell, and may change the gap and this spectrum markedly.", "The onsets share the error of HSE06's gap. We have no test on such magnets, and in our tests on four magnetic dioxides of actinides HSE06 missed the measured gap by 0.3 eV on average.", "The remaining notes are on the crystal's structure and ground state.", "A partly filled 5f shell has several states in r²SCAN, and a calculation can end in one that is up to 0.1 eV per atom above the lowest, with another gap and another ranking of the magnetic orders.", "The ground state's moments on neptunium are the spins alone, without the orbital moments that spin–orbit coupling brings. The real moments on neptunium, and their order, may be quite different, or they may vanish.", "r²SCAN puts the filled 5f levels of neptunium too high and the empty ones too low, so the real gap may be much wider than r²SCAN's, as it was by 1.5 to 2 eV in our tests of three dioxides.", "With spin–orbit coupling a gap in r²SCAN+rVV10 is usually too narrow, so it needn't be nearer the real one than the gap without.", "r²SCAN+rVV10 can choose the wrong magnetic order, or give one to a crystal that really has none."], "caution": "Some of these results are doubtful; see the notes after them.", "structure": {"cell": {"a": 7.098, "c": 13.019}, "sites": [["Na", "2c", "1/3", "2/3", 0.25], ["Ba", "2b", 0, 0, 0], ["Np", "2d", "2/3", "1/3", 0.25], ["Cl", "12i", 0.0017, 0.359, 0.6318]], "relaxed_in": "r²SCAN+rVV10", "starting_structure": "a calculated one from the Alexandria database"}, "values": {"refractive_index_at_long_wavelengths": 1.65, "electronic_permittivity": 2.71, "refractive_index_at_589_nm": 1.67, "refractive_index_at_589_nm_by_polarisation": {"across c": 1.67, "along c": 1.66}, "birefringence_at_long_wavelengths": 0.027, "birefringence_at_589_nm": 0.032, "abbe_number": 44, "onset_of_direct_absorption_at_1_per_μm_eV": 4.93, "onset_above_band_gap_eV": 1.09, "onset_of_direct_absorption_at_10_per_μm_eV": 5.2, "direct_absorption_at_589_nm_per_μm": 0, "efficiency_of_an_ideal_solar_cell_0.5_μm_thick_by_direct_absorption_percent": 0.0}, "ground_state": {"method": "r²SCAN+rVV10", "program": "dft", "energy_above_hull_meV_per_atom": 93, "magnetic_order": "antiferromagnetic", "kind_of_order_is_decided_in_this_method": false}, "notes_on_the_results": {"notes": ["Every transition is moved up by 1.93 eV, which makes the least direct gap 3.85 eV, as in HSE06. That is also its band gap, to within 0.02 eV.", "The transition across r²SCAN+rVV10's least direct gap is forbidden or nearly so: its Kane energy 2|p|²/m is under 0.01 eV. No transition at that point up to 3.0 eV higher has a mean Kane energy of 1 eV.", "Direct absorption that is under 1 per μm, but can still matter in a thick piece, begins at the least direct gap of 3.85 eV.", "Some polarisation reaches 1 per μm at 4.78 eV, and at 5.18 eV all of them do, a spread of 0.40 eV. By axis, it is first reached at 4.79 eV across c and 5.04 eV along c. In between, the strongest absorption falls back to 0.49 per μm, at 4.88 eV.", "Up to 11 eV, the mean ε₂, smoothed by 0.1 eV, has peaks of 1.3 at 5.4 eV and 3.7 at 9.6 eV.", "The shift exceeds the gap that it corrects, so the strength of the absorption near the edge is uncertain. Where that absorption is strong, the index is uncertain too, even at long wavelengths. In a magnet one shift for all transitions is crude, and those within an ion's own shell, which colour many such crystals, are missing. Its magnetic order, with its orbitals, has less symmetry than the given structure, and so adds to any difference between polarisations. Domains, or warmth, would average that part out. With Np, spin–orbit coupling could lower the edge by anything from almost nothing to about 1.2 eV, and no value from this spectrum is corrected for that. If p, d or f levels of Np form a band edge, spin–orbit coupling mixes them, which can brighten a weak or forbidden transition, though not one that parity forbids, and can shrink the spread between polarisations. r²SCAN+rVV10 misplaces the f levels of Np, so the transitions from or to them are unreliable.", "The order of its spins splits polarisations that the given structure makes alike, so the spread of the onsets is unsure, and the birefringence may owe something to that order.", "The remaining notes are on the crystal's structure and ground state.", "The magnetic order is undecided, since the states that were compared may fill their orbitals differently.", "In its magnetic order, a distortion strains the crystal by up to 0.8% and shifts atoms by up to 0.03 Å, which is averaged out in the structure that is given.", "The ground state's band edges weren't searched for again with spin–orbit coupling, so its gap with that may be too wide."]}, "run_times": {"this_property": ["HSE06 single point with band energies, 2 runs (36 atoms, 4 k-points, bands at 7 k-points, spin-polarised): 21 to 36 min each on 32 vCPUs (Intel Xeon).", "PBEsol+U single point, 2 runs (36 atoms, 2 k-points, spin-polarised): 41 to 96 s each on 4 vCPUs (Intel Xeon).", "PBEsol+U single point (36 atoms, 2 k-points, spin-polarised): 88 s on 16 vCPUs (Intel Xeon).", "PBEsol+U search for the lowest filling of the orbitals (36 atoms, 2 k-points, spin-polarised, light settings): 9.8 min on 4 vCPUs (Intel Xeon).", "r²SCAN+rVV10 single point with independent-particle optics, 2 runs (36 atoms, 45 k-points, spin-polarised): 89 s (1 k-point for the optics, 137 empty bands) and 30 min (264 empty bands, k·p interpolation between the k-points) on 16 vCPUs (AMD EPYC).", "Together these used 40 vCPU-hours."]}}